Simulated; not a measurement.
{"material": "amorphous In₅₅Sn₂₉Ga₉Zn₇ oxide", "family": "amorphous oxide semiconductors", "design": {"base": "In", "second": "Zn", "second_percent": 7, "third": "Ga", "third_percent": 9, "fourth": "Sn", "fourth_percent": 29}, "nominal_atomic_percent": {"Ga": 3.45, "In": 21.07, "O": 61.69, "Sn": 11.11, "Zn": 2.68}, "method": "One cell of this glass, which learned potentials quenched from the melt and DFT then relaxed. One cell's values scatter about the glass's. Springs kept the hot anions from pairing. So fast a quench leaves more disorder than a real glass has, and the composition may really crystallise or unmix. VASP then calculated the cells in r²SCAN+rVV10 at one k-point, without spin. A cell counts as relaxed if no force is over 0.15 eV/Å. A learned potential proposes how the ions follow a strain or a field, and directions in which it slides are pinned. That can leave one cell's modulus a fifth too high. The moduli are Voigt's averages, an upper bound. Neighbours are counted within 1.32 times the cation's usual distance to its three nearest anions, and their means are over the cations. The mean bond length averages each kind of bond's median. The formation energy is from the elements' crystals and molecules, whose runs had their own cutoff and k-meshes, with no correction. The electrons' responses are plain r²SCAN's. ε∞ is from our DFT code, by perturbation theory on a 3×3×3 mesh, with the cells as VASP had relaxed them. The ions' part of κ is VASP's, with Born charges from a finite field at one k-point. The spectrum is VASP's, of independent electrons on a 3×3×3 mesh, with the empty bands raised by HSE06's shift. Tauc's line is fitted where α is 30,000 to 200,000 per cm, and no gap is given where it ends well below the cells' lowest transitions. The index is at 633 nm, from our DFT code's ε∞, with that spectrum's dispersion.", "check_against_measurements": {"summary": "Against measurements on dense films and bulk glasses of oxides and oxynitrides, this method's mean error, and its root-mean-square error in a change, were: density 1% low and 5% (45 cases); Young's modulus 18% low and 21% (29 cases); index 1% high and 3% (34 cases); dielectric constant κ 3% low and 37% (76 cases); Tauc gap 13% low and 23% (31 cases, and 1 with no value). Over amorphous materials of all sorts, they were 1% high and 2% for 50 bond lengths, and 1% high and 13% for 53 coordination numbers. No formation energy or thermal conductivity was compared. Those cases had ε∞ from VASP's finite field at one k-point, so the index and κ with our DFT code's ε∞ haven't been compared with measurements.", "properties": {"density": {"bar": "met", "least_change_taken_as_resolved": "12%"}, "Young's modulus": {"bar": "missed, with an error in a change of 21% (23% among films), against a bar of 11% and 64% for predicting no change", "least_change_taken_as_resolved": "26%"}, "refractive index": {"bar": "missed, with an error in a change of 4.1% among films, against a bar of 3.5% and 19% for predicting no change", "least_change_taken_as_resolved": "7%"}, "dielectric constant κ": {"bar": "missed, with an error in a change of 37% (45% among films), against a bar of 15% and 90% for predicting no change", "least_change_taken_as_resolved": "57%"}, "mean bond length": {"bar": "missed, with an error in a change of 2.7% among films, against a bar of 2% and 22% for predicting no change", "least_change_taken_as_resolved": "4%"}, "mean coordination number": {"bar": "missed, with an error in a change of 13% (15% among films), against a bar of 10% and 69% for predicting no change", "least_change_taken_as_resolved": "17%"}}}, "atoms_in_the_cell": {"Ga": 3, "In": 21, "O": 61, "Sn": 11, "Zn": 3}, "density_g_per_cm3": 6.747, "youngs_modulus_gpa": 119.773, "mean_coordination": 5.632, "mean_bond_length_angstrom": 2.114, "formation_energy_ev_per_atom": -1.786, "static_dielectric_constant": 15.267, "refractive_index": 2.189, "bulk_modulus_gpa": 121.017, "shear_modulus_gpa": 44.857, "electronic_dielectric_constant": 4.486, "hse06_gap_between_levels_at_gamma_ev": 2.198, "failures": [], "structure_from_the_learned_potential": {"cubic_cell_side_angstrom": 10.797, "positions_angstrom": {"Ga": [[4.326, 8.02, 6.057], [9.766, 8.263, 4.795], [2.398, 7.38, 0.139]], "In": [[8.587, 10.169, 2.223], [5.918, 5.553, 4.68], [9.483, 2.596, 2.022], [3.938, 0.223, 4.099], [1.761, 2.978, 4.689], [6.82, 9.441, 5.3], [5.554, 8.623, 9.075], [9.02, 9.874, 7.657], [5.476, 10.617, 0.998], [10.35, 6.918, 1.696], [1.368, 1.349, 1.892], [5.838, 2.869, 9.478], [2.444, 5.254, 2.318], [1.541, 9.563, 6.546], [2.217, 8.797, 3.296], [7.285, 6.191, 7.51], [0.313, 9.829, 10.733], [7.982, 7.675, 10.488], [7.734, 2.489, 7.059], [9.547, 4.881, 4.772], [3.589, 5.814, 7.954]], "O": [[3.223, 9.411, 5.295], [1.648, 5.438, 8.842], [5.767, 0.381, 5.013], [6.401, 6.209, 2.707], [9.689, 9.983, 4.034], [8.158, 0.416, 6.264], [1.034, 8.024, 9.779], [9.397, 2.907, 5.876], [5.155, 1.372, 2.563], [4.6, 1.76, 0.073], [0.073, 0.405, 6.439], [7.76, 5.466, 5.662], [4.228, 9.504, 2.475], [5.499, 9.026, 7.041], [8.416, 8.341, 6.083], [8.136, 1.47, 3.522], [10.074, 0.382, 9.177], [0.048, 5.917, 6.434], [7.277, 1.548, 8.815], [10.177, 0.566, 1.347], [3.841, 6.828, 1.39], [0.881, 4.815, 4.061], [5.266, 6.298, 6.665], [1.121, 5.832, 0.748], [2.634, 7.383, 6.831], [0.557, 3.142, 1.096], [6.44, 6.651, 9.379], [3.268, 4.337, 0.422], [3.807, 7.139, 9.598], [1.75, 2.627, 6.779], [3.097, 4.724, 5.937], [6.203, 8.433, 0.63], [6.043, 3.082, 5.944], [7.435, 0.331, 0.809], [5.652, 3.818, 3.305], [0.841, 8.205, 4.921], [2.793, 3.158, 2.697], [9.452, 8.656, 0.839], [8.754, 5.825, 0.577], [10.534, 3.474, 9.096], [5.359, 7.73, 4.545], [9.644, 6.845, 3.622], [8.412, 2.999, 0.25], [2.045, 0.165, 0.299], [1.948, 10.758, 8.227], [4.445, 9.998, 10.076], [1.298, 8.33, 1.514], [10.705, 8.636, 7.486], [7.488, 4.201, 8.441], [7.023, 9.204, 3.179], [7.699, 9.111, 9.019], [2.809, 6.734, 3.772], [8.681, 4.182, 3.014], [3.65, 2.099, 5.005], [2.026, 2.331, 9.419], [4.476, 4.032, 8.38], [0.122, 2.047, 3.699], [4.509, 1.451, 8.097], [5.9, 4.225, 0.477], [9.236, 6.307, 8.824], [2.0, 0.102, 3.396]], "Sn": [[8.934, 4.462, 9.8], [1.707, 6.212, 5.353], [0.63, 1.602, 8.09], [5.511, 7.934, 2.481], [9.64, 1.044, 4.942], [3.902, 2.866, 6.818], [4.539, 3.117, 1.618], [0.298, 6.848, 8.253], [6.297, 2.098, 4.155], [1.43, 4.024, 10.31], [3.29, 0.717, 9.541]], "Zn": [[4.936, 5.907, 10.744], [7.365, 4.847, 1.789], [8.503, 1.109, 10.233]]}}, "structure_relaxed_by_dft": {"cubic_cell_side_angstrom": 10.786, "positions_angstrom": {"Ga": [[4.323, 8.016, 6.061], [9.75, 8.251, 4.805], [2.399, 7.375, 0.14]], "In": [[8.576, 10.155, 2.214], [5.903, 5.547, 4.674], [9.46, 2.585, 2.01], [3.933, 0.23, 4.088], [1.752, 2.976, 4.679], [6.811, 9.446, 5.305], [5.547, 8.604, 9.086], [9.0, 9.864, 7.664], [5.467, 10.611, 1.002], [10.349, 6.906, 1.705], [1.369, 1.356, 1.89], [5.844, 2.859, 9.469], [2.449, 5.254, 2.323], [1.544, 9.561, 6.539], [2.218, 8.789, 3.293], [7.273, 6.18, 7.503], [0.31, 9.822, 10.723], [7.983, 7.649, 10.492], [7.725, 2.479, 7.047], [9.533, 4.875, 4.763], [3.581, 5.801, 7.945]], "O": [[3.226, 9.411, 5.294], [1.644, 5.437, 8.835], [5.762, 0.395, 5.008], [6.411, 6.208, 2.706], [9.678, 9.971, 4.031], [8.158, 0.415, 6.253], [1.014, 8.019, 9.771], [9.392, 2.907, 5.866], [5.156, 1.379, 2.557], [4.589, 1.758, 0.069], [0.095, 0.42, 6.416], [7.746, 5.453, 5.652], [4.216, 9.497, 2.47], [5.504, 9.017, 7.052], [8.394, 8.324, 6.096], [8.128, 1.463, 3.514], [10.066, 0.389, 9.159], [0.042, 5.91, 6.423], [7.262, 1.517, 8.79], [10.165, 0.561, 1.335], [3.853, 6.817, 1.398], [0.879, 4.819, 4.038], [5.255, 6.29, 6.663], [1.13, 5.824, 0.747], [2.614, 7.38, 6.837], [0.545, 3.145, 1.086], [6.437, 6.628, 9.384], [3.279, 4.342, 0.413], [3.801, 7.136, 9.586], [1.749, 2.639, 6.774], [3.088, 4.727, 5.933], [6.208, 8.43, 0.632], [6.03, 3.083, 5.936], [7.418, 0.357, 0.821], [5.612, 3.828, 3.31], [0.844, 8.191, 4.909], [2.783, 3.145, 2.678], [9.447, 8.642, 0.85], [8.772, 5.808, 0.581], [10.527, 3.474, 9.07], [5.357, 7.726, 4.542], [9.627, 6.829, 3.624], [8.401, 2.984, 0.232], [2.042, 0.166, 0.302], [1.94, 10.749, 8.224], [4.435, 9.982, 10.072], [1.301, 8.316, 1.515], [10.689, 8.633, 7.461], [7.48, 4.189, 8.429], [7.011, 9.208, 3.181], [7.699, 9.093, 9.033], [2.827, 6.731, 3.777], [8.66, 4.165, 3.015], [3.634, 2.096, 4.998], [2.03, 2.333, 9.412], [4.477, 4.023, 8.373], [0.115, 2.055, 3.684], [4.501, 1.438, 8.081], [5.909, 4.203, 0.48], [9.227, 6.3, 8.812], [1.988, 0.106, 3.397]], "Sn": [[8.929, 4.452, 9.786], [1.706, 6.207, 5.344], [0.626, 1.614, 8.077], [5.505, 7.927, 2.479], [9.639, 1.043, 4.932], [3.904, 2.857, 6.809], [4.534, 3.115, 1.609], [0.296, 6.848, 8.239], [6.298, 2.107, 4.142], [1.434, 4.022, 10.301], [3.287, 0.712, 9.533]], "Zn": [[4.937, 5.888, 10.733], [7.361, 4.847, 1.78], [8.495, 1.094, 10.217]]}}, "run_times": ["r²SCAN response to a field in our DFT code, 4 runs (97 to 99 atoms): 29 to 33 s each on one H100."]}